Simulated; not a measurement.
{"formula": "Ba5Pd3", "space_group": "C2/m", "property": "plasma frequency and Fermi velocity", "method": {"name": "r²SCAN", "program": "The DFT code and BoltzTraP2 26.3.1", "known_error": "In our tests on 28 metals, its plasma frequencies missed the measured ones by 13% in the median and were mostly too high, most of all in the magnets Fe and FeSn, at 1.7 and 2.6 times the measured."}, "notes": ["BoltzTraP2 interpolated the bands from 815 irreducible k-points. The sums over the Fermi surface are at 300 K, without spin–orbit coupling. The plasma frequency is Drude's, unscreened. All electrons are taken to have one mean free path λ, which isn't calculated. Correlations that make electrons heavier are left out."], "values": {"plasma_frequency_eV": 1.74, "rms_fermi_velocity_1e5_m_per_s": 2.59, "resistivity_times_mean_free_path_1e-16_ohm_m2": 44.9, "lowest_plasma_frequency_eV": 1.69, "highest_plasma_frequency_eV": 1.8, "resistivity_times_mean_free_path_along_best_axis_1e-16_ohm_m2": 42.5, "resistivity_times_mean_free_path_along_worst_axis_1e-16_ohm_m2": 49.0}, "structure": {"cell": {"a": 7.629, "b": 18.372, "c": 8.61, "beta": 102.37}, "sites": [["Ba", "4i", 0.2428, 0, 0.464], ["Ba", "8j", 0.1941, 0.3042, 0.7031], ["Ba", "8j", 0.2366, 0.109, 0.8785], ["Pd", "4g", 0, 0.2493, 0], ["Pd", "4h", 0, 0.1516, 0.5], ["Pd", "4i", 0.4593, 0, 0.1912]], "relaxed_in": "r²SCAN", "starting_structure": "a calculated one from the Alexandria database"}, "ground_state": {"method": "r²SCAN", "program": "dft", "energy_above_hull_meV_per_atom": 48, "magnetic_order": "none"}, "notes_on_the_results": {"notes": ["The plasma frequency is 1.80 eV along b, 1.73 along c and 1.69 normal to the bc plane, with a root mean square of 1.74. On their own k-mesh, these sums have 0.63 states per eV and atom at the Fermi level.", "The resistivity times λ is 42.5 × 10⁻¹⁶ Ω m² along b, 43.6 at 13° from the normal to the ab plane and 49.0 at 13° from a, with a harmonic mean of 44.9."]}, "run_times": {"this_property": ["r²SCAN single point with band energies, 7 runs (16 atoms, 90 k-points): from 23 s (bands at 48 k-points) to 1.9 min (bands at 320 k-points) on 16 vCPUs, summing to 6.7 min.", "BoltzTraP2, band interpolation and Boltzmann transport, 4 runs (16 atoms): from 2 s (8 bands, 48 irreducible k-points) to 4 s (9 bands, 815 irreducible k-points) on 4 vCPUs (Intel Xeon), summing to 12 s.", "Together these used 1.8 vCPU-hours."]}}